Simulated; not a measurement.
{"what": "the C 1s, Hf 4f, Pt 4f and O 1s XPS lines at a defect", "defect": "C in place of O", "place": "1.3 Å from the electrode's outer plane at interface 1", "stack": "monoclinic HfO₂(010) between Pt(111) electrodes", "series": ["XPS lines: Impurities in place of O at interface 1, in a stack of monoclinic HfO₂(010) between Pt(111) electrodes, by the element", "XPS lines: C in place of O at the interface, for monoclinic HfO₂ between electrodes, by the electrode"], "model": "The clean cell has 248 atoms and an area of 107 Å², with sides of 11.0 and 10.2 Å. It repeats the electrode and the oxide with no vacuum, so it's a shorted capacitor with two interfaces, whose outer planes of metal are 21.2 Å apart. The electrode is 5 atomic planes of fcc Pt(111). It's strained by +2.0% and −2.7% in the plane, to fit the oxide, which has r²SCAN's lattice. The oxide has its exact formula, with no further oxygen for the electrode. From interface 1 to 2, its planes of 8 cations have 8, 16, 16, 16, 16, 16, 16 and 8 O atoms before, between and after them. The learned potential PET-MAD annealed its faces from 2200 K, with springs that kept the electrode whole and the layers from mixing. r²SCAN took the lowest of 3 such stacks, tried 28 local disturbances on it (none of the last round lowered it by over 0.06 eV), and relaxed its atoms and period. It is one model, and a real interface has many structures.", "method": "XPS binding energies by ΔSCF in VASP 6.6.1, with plane waves to 420 eV and PAW potentials, in the meta-GGA r²SCAN, the meta-GGA LAK and the GGA PBEsol, each self-consistent. A binding energy is the total energy with one core electron taken from one atom, less the ground state's, with the atoms held. The valence electrons relax about the hole. The hole is spherical and has no spin, and the other core electrons are frozen, so there are no multiplets, spin–orbit splittings, satellites or widths. The structures were relaxed beforehand in our DFT code's r²SCAN. The runs have the one k-point (¼, ¼, 0), 0.2 eV of Gaussian smearing and no spin. The electron goes to the Fermi level, so the cell stays neutral. The hole's periodic images are removed by this study's own model of a Gaussian charge between grounded plates, with the oxide's calculated optical permittivity. The metal's electrons screen the hole, partly on its own atom, whose gain is counted in the bands within about 1 eV of the Fermi level. Holes are made only in the metal and within about 5.5 Å of it, since in so small a cell a further one and its images can pull the oxide's conduction band down to the Fermi level. The defect has the lowest form that a search found near its site, from starts that were built by rule or proposed by learned potentials. It's named as it was built, and its bonds show what it became. Only a few of the added and near atoms have a hole. Most near ones were picked for a bond to an added atom or for the largest change of their potential in our DFT code, so they aren't typical. The Fermi level sets its charge. Its own images are removed by that model too, with the static permittivity and a charge that is fitted to the far atoms' levels. The PAW files are C, Hf_sv_GW, O and Pt_sv_GW. Where mixing didn't settle, a run went on by direct minimisation, and any error from FEXCP is that first try's.", "known_errors": "Against measurements, this study's HSE06 values (r²SCAN's at metals) were off on average by 0.32 eV (28.4%) in 55 shifts of atoms at interfaces or defects (with the right sign in 50 of the 51 of 0.3 eV or more), 0.33 eV (12.1%) in 16 shifts between layers (with the right sign in 16 of the 16 of 0.3 eV or more) and 0.42 eV (42% of a typical shift of 1 eV) in 38 lines counted from another element's or from a metal's Fermi level. Our marks are 25% with nine right signs in ten for each of the first two groups, and 0.5 eV for the third. By those, the first misses. Without GeO₂'s values, whose miss led us to change Ge's PAW file, the first group was 0.29 eV (26.6%) off, and the first misses. 49 more measured values have no calculated one. A measured peak's assignment to a bonding is itself often inferred, and some were measured on another shell, as Ga's and Ge's 3d. Of the shifts in the first two groups, O's 12 were 0.50 eV (32.1%) off. As a test of the frozen core, HSE06's shifts between gas molecules were set against all-electron ΔSCF in PySCF: C 1s was, on average over 6 shifts, 0.09 eV (2%) off, mostly too large; Hf 4f was, on average over 3 shifts, 0.29 eV (21%) too large; Pt 4f was, in one shift, 0.19 eV (4%) too large; O 1s was, on average over 15 shifts, 0.02 eV (1%) off. The oxide's binding energies include this model's interface dipole, and are probably too high: against 18 measurements, such stacks' barriers for electrons in our DFT code's HSE06 were 0.8 eV off on average (25%) with oxidised interfaces and 1.3 eV (42%) with stoichiometric ones, mostly too low. In r²SCAN, in two stacks on Ru, a 4 × 4 mesh of k-points lowered the metal's line by 0.12 to 0.13 eV, which can be most of a metal atom's shift, and six of the oxide's by up to 0.06 eV (6% of a shift of 1 eV). In four stacks, twice the area moved eight of the oxide's lines by −0.07 to +0.12 eV. It raised most those whose hole draws part of an electron into the oxide, as happens where the barrier is low. ", "notes": ["With the defect, C249 lies 1.4 Å from the site of O85, on which it was put."], "conventions": "A shift is positive where the binding energy is higher, and counts from a layer's mean line in the clean stack: Hf 4f and O 1s from that of the monoclinic HfO₂(010) and Pt 4f from that of the electrode. A mean line is that of the layer's regular inner atoms, with their mean initial state and the mean screening of up to three of them. In the oxide they are those 3 to 5.5 Å from the metal, which screens them more than it would a thick film, and so unevenly that this zero is uncertain by a few tenths of an eV. A shift's initial-state part is that of the core's Kohn–Sham level in the ground state, and its final-state part is the rest, which comes from how the hole is screened. Each binding energy is calculated as a difference from the same line in a gas, and put on an absolute scale by the measured C 1s at 290.91 eV in CH₄ (as given in Huang, J. Chem. Theory Comput., 20, 7990, 2024) and O 1s at 539.9 eV in H₂O (as given in Huang, J. Chem. Theory Comput., 20, 7990, 2024). A shift uses no measured value. Bader charges are our DFT code's, in r²SCAN, without the hole. Atoms keep their numbers in the clean stack. A depth counts from the plane that divides two layers, which an interface's own atoms can lie on either side of. Added atoms follow the last. A change is an atom's binding energy with the defect, less its own in the clean stack. Places in Å count from the defect's centre, with z across the layers.", "mean_lines_of_the_clean_stack": [{"line": "Pt 4f", "layer": "electrode", "inner_atoms": 16, "of_which_a_hole_counts_in_the_mean": 1, "shift_eV": "the zero", "standard_deviation_of_their_initial_state_shifts_in_PBEsol_eV": 0.04}, {"line": "Hf 4f", "layer": "monoclinic HfO₂(010)", "inner_atoms": 11, "of_which_a_hole_counts_in_the_mean": 3, "shift_eV": "the zero", "Hf 4f binding energy from the Fermi level, less that of gaseous HfF₄ from the vacuum, eV": {"r²SCAN": -8.87, "LAK": -8.72, "PBEsol": -8.86}, "standard_deviation_of_their_initial_state_shifts_in_PBEsol_eV": 0.28, "part of the line that is screening by the other layers, in the continuum model, eV": -0.22}, {"line": "O 1s", "layer": "monoclinic HfO₂(010)", "inner_atoms": 32, "of_which_a_hole_counts_in_the_mean": 3, "shift_eV": "the zero", "O 1s binding energy from the Fermi level, eV": {"r²SCAN": 530.21, "LAK": 530.18, "PBEsol": 530.38}, "standard_deviation_of_their_initial_state_shifts_in_PBEsol_eV": 0.23, "part of the line that is screening by the other layers, in the continuum model, eV": -0.31}], "the_same_atoms_in_the_clean_stack": [{"atom": "Hf93", "place": "2.9 Å into the monoclinic HfO₂(010) from the electrode's outer plane at interface 1", "bonds_angstrom": {"O109": 1.994, "O85": 2.046, "O81": 2.071, "O97": 2.126, "O101": 2.313, "O105": 2.426, "Pt76": 3.132}, "bader_charge": 2.63, "Hf 4f shift, eV": {"r²SCAN": -0.3, "LAK": -0.31, "PBEsol": -0.27}, "parts_of_PBEsol's_shift_eV": {"initial_state": 0.1, "final_state": -0.37}, "Hf 4f binding energy from the Fermi level, less that of gaseous HfF₄ from the vacuum, eV": {"r²SCAN": -9.17, "LAK": -9.03, "PBEsol": -9.13}, "its_gain_of_electrons_with_the_hole_in_r²SCAN": 0.11}, {"atom": "Pt73", "place": "in the electrode's outer plane at interface 1", "bonds_angstrom": {"O85": 2.136, "Pt70": 2.673, "Pt77": 2.694, "Pt74": 2.724, "Pt59": 2.787, "Pt76": 2.808, "Pt69": 2.814, "Pt58": 2.921, "Pt72": 2.948, "Pt55": 3.026}, "bader_charge": 0.15, "Pt 4f shift, eV": {"r²SCAN": 0.31, "LAK": 0.36, "PBEsol": 0.25}, "parts_of_PBEsol's_shift_eV": {"initial_state": 0.15, "final_state": 0.1}}, {"atom": "O109", "place": "4.7 Å into the monoclinic HfO₂(010) from the electrode's outer plane at interface 1", "bonds_angstrom": {"Hf93": 1.994, "Hf119": 2.035, "Hf114": 2.14}, "bond_angles_degrees": [107, 107, 140], "bader_charge": -1.31, "O 1s shift, eV": {"r²SCAN": -0.32, "LAK": -0.34, "PBEsol": -0.3}, "parts_of_PBEsol's_shift_eV": {"initial_state": -0.34, "final_state": 0.04}, "O 1s binding energy from the Fermi level, eV": {"r²SCAN": 529.89, "LAK": 529.84, "PBEsol": 530.07}, "its_gain_of_electrons_with_the_hole_in_r²SCAN": 0.0}], "with_the_defect": [{"place": "1.3 Å outside the electrode's outer plane at interface 1", "new_bonds_angstrom": {"Pt70–C249": 2.06, "Pt73–C249": 1.98, "Pt74–C249": 2.01, "Hf92–C249": 2.38, "Hf94–C249": 2.66}, "atoms_with_a_hole": [{"atom": "C249", "which": "added", "place": "1.3 Å outside the electrode's outer plane at interface 1", "bonds_angstrom": {"Pt73": 1.984, "Pt74": 2.006, "Pt70": 2.063, "Hf92": 2.377, "Hf94": 2.663}, "bader_charge": -0.72, "C 1s binding energy from the Fermi level, eV": {"r²SCAN": 283.64, "LAK": 283.6, "PBEsol": 284.0}}, {"atom": "Hf93", "which": "3.6 Å from the defect's centre", "place": "3.0 Å into the monoclinic HfO₂(010) from the electrode's outer plane at interface 1", "bonds_angstrom": {"O109": 1.983, "O81": 2.051, "O97": 2.111, "O105": 2.126, "O101": 2.239, "Pt76": 3.028, "Pt73": 3.055}, "bader_charge": 2.57, "Hf 4f shift, eV": {"r²SCAN": -0.15, "LAK": -0.17, "PBEsol": -0.1}, "parts_of_PBEsol's_shift_eV": {"initial_state": 0.36, "final_state": -0.46}, "Hf 4f binding energy from the Fermi level, less that of gaseous HfF₄ from the vacuum, eV": {"r²SCAN": -9.02, "LAK": -8.89, "PBEsol": -8.97}, "its_gain_of_electrons_with_the_hole_in_r²SCAN": 0.18, "change_eV": {"r²SCAN": 0.15, "LAK": 0.14, "PBEsol": 0.16}, "parts_of_PBEsol's_change_eV": {"initial_state": 0.25, "final_state": -0.09}}, {"atom": "Pt73", "which": "bonded to the added C", "place": "0.3 Å outside the electrode's outer plane at interface 1", "bonds_angstrom": {"C249": 1.984, "Pt76": 2.699, "Pt77": 2.704, "Pt72": 2.825, "Pt69": 2.861, "Hf93": 3.055, "Pt58": 3.068, "Pt59": 3.082}, "bader_charge": -0.07, "Pt 4f shift, eV": {"r²SCAN": 0.64, "LAK": 0.75, "PBEsol": 0.55}, "parts_of_PBEsol's_shift_eV": {"initial_state": 0.16, "final_state": 0.39}, "change_eV": {"r²SCAN": 0.33, "LAK": 0.39, "PBEsol": 0.3}, "parts_of_PBEsol's_change_eV": {"initial_state": 0.01, "final_state": 0.29}}, {"atom": "O109", "which": "3.7 Å from the defect's centre", "place": "4.4 Å into the monoclinic HfO₂(010) from the electrode's outer plane at interface 1", "bonds_angstrom": {"Hf93": 1.983, "Hf119": 2.069, "Hf114": 2.165}, "bond_angles_degrees": [104, 108, 149], "bader_charge": -1.32, "O 1s shift, eV": {"r²SCAN": -0.03, "LAK": -0.02, "PBEsol": -0.04}, "parts_of_PBEsol's_shift_eV": {"initial_state": -0.05, "final_state": 0.01}, "O 1s binding energy from the Fermi level, eV": {"r²SCAN": 530.18, "LAK": 530.16, "PBEsol": 530.33}, "its_gain_of_electrons_with_the_hole_in_r²SCAN": 0.0, "change_eV": {"r²SCAN": 0.3, "LAK": 0.32, "PBEsol": 0.26}, "parts_of_PBEsol's_change_eV": {"initial_state": 0.3, "final_state": -0.04}}], "near_atoms_angstrom": {"C249": [0.0, 0.0, 0.0], "Pt73": [-0.03, -1.73, -0.97], "Pt74": [1.47, 0.74, -1.15], "Pt70": [-1.36, 0.65, -1.41], "Hf92": [-1.76, 0.94, 1.3], "Hf94": [1.5, 1.5, 1.61], "O82": [-0.24, 2.62, 0.86], "O103": [-0.26, 1.05, 2.86], "Pt71": [0.01, 3.05, -1.34], "Pt77": [2.66, -1.72, -1.25], "O100": [-2.42, -0.71, 2.29], "O107": [2.05, -0.06, 2.83], "Hf93": [0.02, -3.22, 1.7], "Pt69": [-2.83, -1.69, -1.57], "O109": [-0.22, -1.87, 3.13], "O88": [-3.72, 0.69, 0.67], "Pt59": [1.24, -0.9, -3.64]}, "PBEsol's initial-state changes of the near atoms' lines, with no hole, eV": {"Pt73 4f": 0.01, "Pt74 4f": 0.67, "Pt70 4f": 0.56, "Hf92 4f": -0.14, "Hf94 4f": 0.08, "O82 1s": -0.06, "O103 1s": 0.04, "Pt71 4f": -0.11, "Pt77 4f": -0.02, "O100 1s": 0.22, "O107 1s": 0.1, "Hf93 4f": 0.25, "Pt69 4f": -0.01, "O109 1s": 0.3, "O88 1s": 0.03, "Pt59 4f": -0.07}}], "agreement_of_the_functionals_on_the_changes": {"margin": 0.1, "all methods": {"on_each_atom's_sign": {"agree": 3, "disagree": 0}, "on_each_pair's_order": {"agree": 1, "disagree": 0, "too_close_to_tell": 2}}, "LAK against r²SCAN": {"on_each_atom's_sign": {"agree": 3, "disagree": 0}, "on_each_pair's_order": {"agree": 2, "disagree": 0, "too_close_to_tell": 1}, "mean_difference": 0.0233, "mean_absolute_difference_as_percent_of_the_mean_size": 11.5, "mean_absolute_difference_in_changes_between_atoms_as_percent_of_their_mean_size": 38.9}, "PBEsol against r²SCAN": {"on_each_atom's_sign": {"agree": 3, "disagree": 0}, "on_each_pair's_order": {"agree": 1, "disagree": 0, "too_close_to_tell": 2}, "mean_difference": -0.02, "mean_absolute_difference_as_percent_of_the_mean_size": 10.3, "mean_absolute_difference_in_changes_between_atoms_as_percent_of_their_mean_size": 27.8}}, "median minutes for one hole on 32 CPUs, with each functional starting from the last one's orbitals": {"PBEsol": 27.1, "r²SCAN": 18.3, "LAK": 22.6}, "run_times": ["single points of the ground state in VASP, in PBEsol, then r²SCAN, then LAK, 2 runs (248 atoms): 4,120 to 5,046 s each on 32 vCPUs (AMD EPYC).", "single points with a core hole in VASP, in PBEsol, then r²SCAN, then LAK, 14 runs (248 atoms): 2,812 to 5,925 s each on 32 vCPUs (AMD EPYC, Intel Xeon)."]}